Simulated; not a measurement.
{"property": "core-level binding energies and their shifts (XPS)", "surface": "bare Al(111)", "species": "What this step leaves on the surface.", "step": "Further dissociation, on bare Al(111): first CoCp(CO)₂ dissociates at its bond to CO; and in this step the fragment gives CO to the face", "equation": "Co(C₅H₅)(CO)* → Co(C₅H₅)* + CO*", "notation": "A star marks what is bound to the surface. Cp is cyclopentadienyl and CO is carbonyl.", "molecules": ["CoCp(CO)₂, dicarbonyl(cyclopentadienyl)cobalt"], "structure_from": "r²SCAN+rVV10 in our DFT code relaxed it, after a search with a learned potential. In that functional the step's energy is +0.17 eV, where a negative one is downhill. That doesn't show that the step occurs, and the product may have lower forms.", "series": ["Core levels after a step on several surfaces: first CoCp(CO)₂ dissociates at its bond to CO; and in this step the fragment gives CO to the face, changing the surface", "Core levels after a step on bare Al(111): CoCp(CO)₂ loses one CO after another, the first as it arrives from the gas, changing the number of ligands already lost"], "slab": "The slab was cut from the bulk crystal, with 4 atomic layers. The lowest 2 are held at the bulk's places. Here its cell has 64 Al, Co, 7 C, 5 H and 2 O in all, on 1.10 nm², which makes 0.91 of the added species per nm².", "definition": "A binding energy is the energy that takes one electron out of that atom's core shell, with the other electrons relaxed and the nuclei held, as in the main line of an X-ray photoelectron spectrum (XPS). It counts from the Fermi level. For a shift from a gas, the clean face's work function is added. A shift is this line less the other, so that a positive one is a higher binding energy. Its initial-state part is the change in the depth of the shell's Kohn–Sham level without a hole, and its final-state part is the rest, which is negative where the hole is better screened. Satellites, multiplets and vibrations are left out.", "method": "Plane-wave PAW DFT in VASP 6.6.1, in r²SCAN, RPBE and PBEsol, all on that one structure, with a cutoff of 450 eV, real-space projectors, Gaussian smearing of 0.15 eV, a Γ-centred 3×3 mesh, and the Coulomb kernel cut off across the vacuum. The PAW files are Al_GW, Co, C, H and O. Each energy is the difference of two self-consistent total energies, with and without the hole (ΔSCF). The hole is spherical and has no spin, and the rest of the core is frozen. The runs have no spin. The electron goes to the Fermi level. Our own classical correction, for a charge and its mirror image with the calculated dipole, takes out the repulsion of the hole's periodic images. Charges are Bader's, from critic2, and count the hole's own. They're only a rough guide to a shift, since a hole makes its atom's basin swell, and the border between two atoms of one element moves easily. So a species' gain of Bader electrons overstates what the hole draws from the slab, most of all where its atom is bonded to the surface. A bond here is a distance within about 0.4 Å of the sum of two covalent radii.", "scale": "The calculation gives only differences, so each functional is made to match one measured line of each element, which no shift depends on: Co 2p3/2 at 778.06 eV from the Fermi level in CoTe₂ (as given by Shelke et al., 2025); C 1s at 290.84 eV in CH4 gas (as given by Wang and Chong, 2025); O 1s at 539.9 eV in H2O gas (as given by Ozaki et al., 2016); Al 2p3/2 at 72.7 eV from the Fermi level in aluminium (as given by Preobrajenski et al., 2021).", "known_errors": "Our lab check was on faces of metals, clean and with atoms or small molecules. r²SCAN missed 19 measured shifts of the substrate's own top atoms by 0.07 eV on average, or 20% of their mean size (RPBE by 0.06 eV and PBEsol by 0.06 eV), and by 0.1 at most, and had the right sign in 15 of the 15 of 0.2 eV or more. It missed 34 binding energies by 0.20 eV on average, or 0.05% (RPBE by 0.26 eV and PBEsol by 0.27 eV), and by 0.7 at most. In a change of those from one species or surface to another it missed by 0.29 eV, or 23% of the changes' mean size. That met our own marks. It had no case like this one, with such a species on this sort of substrate, so these values' errors may be larger. A transition metal's own line in a compound is less sure: r²SCAN missed 6 measured shifts of Ti, Cr, Fe and Co between gases by 0.45 eV on average, or 18% (HSE06 by 0.30 eV). The scale of Co is set in a metallic crystal, and carries over to other materials less well. On such scales r²SCAN's binding energies of gases were off from measurements by -0.1 to +0.1 eV for Sn, -1.2 to -0.3 eV for Ti, -1.1 to -0.3 eV for Cr, +0.3 to +0.4 eV for Fe and +0.2 to +0.9 eV for Co (at most 0.3%), and no other element was tested. A distance between such a line and another element's has that error too, and shifts between like compounds should be surer. On the molecules by which we chose the PAW files, r²SCAN's shifts differed on average from those of all-electron PySCF, whose whole core relaxes, by 0.04 eV for Co (5%; 2 molecules; 0.17 eV in the final-state part alone), 0.05 eV for C (1%; 10 molecules; 0.03 eV in the final-state part alone), 0.03 eV for O (2%; 8 molecules; 0.05 eV in the final-state part alone) and 0.15 eV for Al (6%; 6 molecules; 0.09 eV in the final-state part alone). In tests on Al, Cu or Ru, a line moved by 0.02 eV on average and 0.07 at most with the holes twice as far apart, at the same coverage (6 holes, in PBEsol); by 0.01 eV on average and 0.02 at most with a finer k-mesh (6 holes, in PBEsol); by 0.04 eV on average and 0.14 at most with a cutoff of 600 eV and exact projectors (6 holes, in r²SCAN). At the top of a tall species the holes' distance moved one by 0.11 eV. No thicker slab of a metal was tested. No shift of a surface species from a free molecule was checked against measurements, and such a one also has the error of the face's vacuum level. The lines are for this coverage, and include the field of the species in the other cells. In three PBEsol tests outside metals, a quarter of the coverage moved a line by 0.14 to 0.37 eV, or 14 to 27% of the species' change to the vacuum level. A line also depends on its structure: bonds 0.02 Å shorter moved one molecule's Hf 4f by 0.22 eV.", "not_calculated": "The lines of 1 further sort of atom in or beside the species.", "substrate": {"about": "Its own lines are of a hole in a supercell of 64 atoms of the bulk crystal, at the slab's calculated lattice. The scales' crystals have lattices of their own, so even a pure metal's line can differ a little from the one that sets its scale.", "binding_energy_eV": {"Al 2p3/2": {"r²SCAN": 72.65, "RPBE": 72.64, "PBEsol": 72.64}}, "clean_face's_work_function_eV": {"r²SCAN": 4.07, "RPBE": 3.97, "PBEsol": 4.1}, "work_function_with_the_species_in_r²SCAN_eV": 4.15}, "lines": [{"line": "Co 2p3/2", "atom": "Co1", "which_is": "Co in C5H5Co, bonded to 5 C, and to 4 Al of the surface", "atoms_like_it_with_itself": 1, "bond_lengths_ang": {"C": [2.07, 2.08, 2.08, 2.08, 2.09], "surface Al": [2.27, 2.28, 2.44, 2.61]}, "height_over_the_clean_face's_outermost_heavy_atom_ang": 1.5, "binding_energy_eV": {"r²SCAN": 778.51, "RPBE": 778.55, "PBEsol": 778.56}, "shifts": [{"from": "free CoCp(CO)2's Co bonded to 7 C", "eV": {"r²SCAN": -3.89, "RPBE": -3.82, "PBEsol": -3.77}, "initial-state_part_in_r²SCAN_eV": -0.7, "final-state_part_in_r²SCAN_eV": -3.19}], "in_r²SCAN": {"bader_charge_without_and_with_the_hole_e": [-1.69, -1.3], "species'_gain_of_bader_electrons_with_the_hole": 0.6, "correction_for_the_hole's_images_already_included_eV": 0.0}}, {"line": "C 1s", "atom": "C2", "which_is": "C in CO, bonded to O, and to 3 Al of the surface", "atoms_like_it_with_itself": 1, "bond_lengths_ang": {"O": [1.21], "surface Al": [2.1, 2.16, 2.3]}, "height_over_the_clean_face's_outermost_heavy_atom_ang": 1.4, "binding_energy_eV": {"r²SCAN": 284.49, "RPBE": 284.47, "PBEsol": 284.71}, "shifts": [{"from": "free CoCp(CO)2's C bonded to O and Co", "eV": {"r²SCAN": -4.27, "RPBE": -4.11, "PBEsol": -4.06}, "initial-state_part_in_r²SCAN_eV": -0.58, "final-state_part_in_r²SCAN_eV": -3.69}], "in_r²SCAN": {"bader_charge_without_and_with_the_hole_e": [-0.38, -0.88], "species'_gain_of_bader_electrons_with_the_hole": 1.0, "correction_for_the_hole's_images_already_included_eV": 0.0}}, {"line": "O 1s", "atom": "O3", "which_is": "O in CO, bonded to C", "atoms_like_it_with_itself": 1, "bond_lengths_ang": {"C": [1.21]}, "height_over_the_clean_face's_outermost_heavy_atom_ang": 2.6, "binding_energy_eV": {"r²SCAN": 530.17, "RPBE": 530.2, "PBEsol": 530.35}, "shifts": [{"from": "free CoCp(CO)2's O bonded to C", "eV": {"r²SCAN": -4.79, "RPBE": -4.7, "PBEsol": -4.63}, "initial-state_part_in_r²SCAN_eV": -1.1, "final-state_part_in_r²SCAN_eV": -3.69}], "in_r²SCAN": {"bader_charge_without_and_with_the_hole_e": [-1.12, -0.76], "species'_gain_of_bader_electrons_with_the_hole": 1.14, "correction_for_the_hole's_images_already_included_eV": 0.0}}, {"line": "O 1s", "atom": "O4", "which_is": "O in CO, bonded to C", "atoms_like_it_with_itself": 1, "bond_lengths_ang": {"C": [1.14]}, "height_over_the_clean_face's_outermost_heavy_atom_ang": 3.2, "binding_energy_eV": {"r²SCAN": 532.7, "RPBE": 532.59, "PBEsol": 532.68}, "shifts": [{"from": "free CoCp(CO)2's O bonded to C", "eV": {"r²SCAN": -2.26, "RPBE": -2.31, "PBEsol": -2.31}, "initial-state_part_in_r²SCAN_eV": 1.0, "final-state_part_in_r²SCAN_eV": -3.26}], "in_r²SCAN": {"bader_charge_without_and_with_the_hole_e": [-1.11, -0.73], "species'_gain_of_bader_electrons_with_the_hole": 1.13, "correction_for_the_hole's_images_already_included_eV": 0.0}}, {"line": "C 1s", "atom": "C5", "which_is": "C in CO, bonded to O, and to Al of the surface", "atoms_like_it_with_itself": 1, "bond_lengths_ang": {"O": [1.14], "surface Al": [2.0]}, "height_over_the_clean_face's_outermost_heavy_atom_ang": 2.0, "binding_energy_eV": {"r²SCAN": 285.75, "RPBE": 285.55, "PBEsol": 285.77}, "shifts": [{"from": "free CoCp(CO)2's C bonded to O and Co", "eV": {"r²SCAN": -3.0, "RPBE": -3.03, "PBEsol": -3.0}, "initial-state_part_in_r²SCAN_eV": 0.62, "final-state_part_in_r²SCAN_eV": -3.62}], "in_r²SCAN": {"bader_charge_without_and_with_the_hole_e": [0.63, -0.04], "species'_gain_of_bader_electrons_with_the_hole": 1.1, "correction_for_the_hole's_images_already_included_eV": 0.0}}, {"line": "C 1s", "atom": "C6", "which_is": "C in C5H5Co, bonded to H, 2 C and Co", "atoms_like_it_with_itself": 5, "bond_lengths_ang": {"H": [1.08], "C": [1.42, 1.43], "Co": [2.08]}, "height_over_the_clean_face's_outermost_heavy_atom_ang": 3.1, "binding_energy_eV": {"r²SCAN": 284.53, "RPBE": 284.51, "PBEsol": 284.61}, "shifts": [{"from": "free CoCp(CO)2's C bonded to H, 2 C and Co", "eV": {"r²SCAN": -2.31, "RPBE": -2.32, "PBEsol": -2.31}, "initial-state_part_in_r²SCAN_eV": -0.06, "final-state_part_in_r²SCAN_eV": -2.25}], "in_r²SCAN": {"bader_charge_without_and_with_the_hole_e": [-0.13, -1.25], "species'_gain_of_bader_electrons_with_the_hole": 0.74, "range_of_the_like_atoms'_initial-state_shifts_from_this_one_eV": [-0.07, 0.08], "correction_for_the_hole's_images_already_included_eV": -0.02}}, {"line": "Al 2p3/2", "atom": "Al7", "which_is": "surface Al bonded to 6 Al, and to C and Co of the species", "atoms_like_it_with_itself": 1, "bond_lengths_ang": {"Al": [2.68, 2.72, 2.89, 2.94, 2.96, 2.98], "species C": [2.16], "species Co": [2.61]}, "height_over_the_clean_face's_outermost_heavy_atom_ang": 0.3, "binding_energy_eV": {"r²SCAN": 72.75, "RPBE": 72.8, "PBEsol": 72.81}, "shifts": [{"from": "the substrate's own line", "eV": {"r²SCAN": 0.1, "RPBE": 0.15, "PBEsol": 0.17}, "initial-state_part_in_r²SCAN_eV": 0.12, "final-state_part_in_r²SCAN_eV": -0.02}], "in_r²SCAN": {"bader_charge_without_and_with_the_hole_e": [1.06, -0.32], "correction_for_the_hole's_images_already_included_eV": 0.0}}, {"line": "Al 2p3/2", "atom": "Al8", "which_is": "surface Al bonded to 8 Al, and to Co of the species", "atoms_like_it_with_itself": 2, "bond_lengths_ang": {"Al": "2.63 to 2.95", "species Co": [2.27]}, "height_over_the_clean_face's_outermost_heavy_atom_ang": -0.1, "binding_energy_eV": {"r²SCAN": 72.28, "RPBE": 72.35, "PBEsol": 72.37}, "shifts": [{"from": "the substrate's own line", "eV": {"r²SCAN": -0.37, "RPBE": -0.3, "PBEsol": -0.28}, "initial-state_part_in_r²SCAN_eV": -0.44, "final-state_part_in_r²SCAN_eV": 0.07}], "in_r²SCAN": {"bader_charge_without_and_with_the_hole_e": [0.61, -1.43], "correction_for_the_hole's_images_already_included_eV": 0.0}}, {"line": "Al 2p3/2", "atom": "Al9", "which_is": "surface Al bonded to 8 Al, and to C of the species", "atoms_like_it_with_itself": 2, "bond_lengths_ang": {"Al": "2.70 to 2.86", "species C": [2.1]}, "height_over_the_clean_face's_outermost_heavy_atom_ang": 0.0, "binding_energy_eV": {"r²SCAN": 72.53, "RPBE": 72.57, "PBEsol": 72.58}, "shifts": [{"from": "the substrate's own line", "eV": {"r²SCAN": -0.12, "RPBE": -0.08, "PBEsol": -0.06}, "initial-state_part_in_r²SCAN_eV": -0.12, "final-state_part_in_r²SCAN_eV": 0.0}], "in_r²SCAN": {"bader_charge_without_and_with_the_hole_e": [0.55, -0.91], "range_of_the_like_atoms'_initial-state_shifts_from_this_one_eV": [0.0, 0.31], "correction_for_the_hole's_images_already_included_eV": 0.0}}, {"line": "Al 2p3/2", "atom": "Al10", "which_is": "surface Al bonded to 9 Al, and to Co of the species", "atoms_like_it_with_itself": 1, "bond_lengths_ang": {"Al": "2.83 to 2.93", "species Co": [2.44]}, "height_over_the_clean_face's_outermost_heavy_atom_ang": 0.1, "binding_energy_eV": {"r²SCAN": 72.75, "RPBE": 72.79, "PBEsol": 72.81}, "shifts": [{"from": "the substrate's own line", "eV": {"r²SCAN": 0.1, "RPBE": 0.15, "PBEsol": 0.17}, "initial-state_part_in_r²SCAN_eV": 0.12, "final-state_part_in_r²SCAN_eV": -0.02}], "in_r²SCAN": {"bader_charge_without_and_with_the_hole_e": [0.66, -0.86], "correction_for_the_hole's_images_already_included_eV": 0.0}}], "agreement_of_the_functionals": {"shifts_whose_sign_they_agree_on": 8, "shifts_whose_sign_they_disagree_on": 0, "other_shifts_within_0.1_eV_of_zero_in_one_or_more": 2, "their_mean_span": "0.09 eV, or 4% of the shifts' mean size"}, "clean_face's_top_atoms'_binding_energies_in_r²SCAN_eV": ["Al bonded to 9 Al, 0.0 Å deep: 72.58", "Al bonded to 12 Al, 2.3 Å deep: 72.63"], "structure": {"about": "In Å, with z along the outward normal. The atoms with lines are numbered, and the rest of the species and the slab's nearest atoms follow.", "cell_ang": [[11.281, 0.0, 0.0], [-5.641, 9.77, 0.0], [0.0, 0.0, 21.0]], "atoms": ["Co1 0.00 0.00 0.00", "C2 -3.81 0.68 -0.06", "O3 -3.86 0.52 1.14", "O4 -3.59 3.47 1.73", "C5 -3.64 3.61 0.59", "C6 0.60 1.08 1.67", "Al7 -2.02 1.19 -1.16", "Al8 0.61 1.58 -1.52", "Al9 -5.24 1.35 -1.45", "Al10 1.73 -1.04 -1.38", "C -0.80 0.82 1.74", "C -0.99 -0.60 1.74", "C 0.29 -1.21 1.67", "C 1.28 -0.17 1.63", "H -1.59 1.55 1.83", "H -1.94 -1.10 1.80", "H 0.49 -2.27 1.66", "H 2.35 -0.31 1.61", "H 1.07 2.05 1.68", "Al -3.73 3.72 -1.40", "Al -1.08 -1.35 -1.49", "Al -3.86 -1.15 -1.46", "Al 1.88 3.88 -1.47", "Al 1.87 2.17 -3.81", "Al -7.94 1.40 -1.52", "Al -0.96 3.86 -1.48", "Al -3.78 2.14 -3.71", "Al -0.99 2.15 -3.74", "Al -6.61 3.79 -1.49", "Al -5.22 -0.28 -3.75", "Al -6.61 2.16 -3.79", "Al 4.57 -1.09 -1.46", "Al 0.42 -0.28 -3.80", "Al 3.20 -3.50 -1.45", "Al 3.22 -0.28 -3.76", "Al 1.82 -2.72 -3.76", "Al -5.20 6.11 -1.53", "Al -2.40 -0.27 -3.70"]}, "run_times": ["the ground state of a slab in VASP, in PBEsol and then RPBE and then r²SCAN (79 atoms): 653 s on 16 vCPUs (AMD EPYC).", "a core hole of a slab in VASP, in PBEsol and then RPBE and then r²SCAN, 10 runs (79 atoms): 539 to 1,547 s each on 16 vCPUs (AMD EPYC, Intel Xeon)."]}